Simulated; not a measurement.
{"title": "Si dissolved in Ti₂N", "series": ["Guests in Ti₂N, between the sites", "Guests in Ti₂N, on the N site", "Guests in Ti₂N, on the Ti site", "Si in conducting nitrides, between the sites", "Si in conducting nitrides, on a metal's site", "Si in conducting nitrides, on a non-metal's site"], "method": "Plane-wave PAW DFT in our DFT code, in a neutral periodic cell of the ideal crystal, of fixed size, at 0 K, with no zero-point energy or spin–orbit coupling. The learned potential PET-MAD-S 1.6 proposed starting structures, and gives none of the values. r²SCAN relaxed them with quicker settings: a 2×2×2 k-mesh, a smearing of 0.2 eV, coarser grids, larger cores for a host's late metals, and plane waves that fade out around 390 eV. r²SCAN's energies are single points at those structures, on a 6×6×6 mesh (interpolated from a coarser one) with that cutoff at 510 eV and a search for lower electronic and magnetic states, and are extrapolated from a smearing of 0.1 eV to none. PBEsol, RPBE and optB86b-vdW gave single points on the coarse mesh, with spin only where r²SCAN has moments and with those structures stretched to each one's own lattice, and take r²SCAN's correction for the mesh.", "definitions": "A solution energy is that of putting one guest atom in the crystal, and is positive where that costs energy. The guest comes from diamond-cubic Si. A removed host atom goes to a reservoir at either of two limits. Each is where the host meets that pure element (hexagonal close-packed Ti; N₂ gas) or, if that comes first, where the other element's vacancies cost nothing. Each method has its own limits, which are named as in r²SCAN. These are outer bounds, which ignore antisites, the host's other compounds and any that the guest would form. A relaxation volume is by how much the defect would swell the crystal at a fixed shape (which the bulk modulus also assumes), from the cell's pressure. The strain energy is roughly what that swelling would take off the solution energy, and hasn't been taken off. A route's highest saddle includes the making of any vacancy, and so is its activation energy in equilibrium, along its easiest direction. Routes and sites that aren't listed aren't compared, and may be lower.", "known_errors": "These solution energies haven't been checked against measurements. Interstitials' barriers in compounds haven't been checked against measurements. In compounds, activation energies were on average 51% off the measured ones, and 9 of 10 were too high. That misses our mark for the values. In tests, a final mesh 1.6 times as dense moved 9 solution energies by 0.03 eV on average (0.9% of their size, and 0.06 eV at most). Cells of twice the size moved 15 solution energies by 0.05 eV on average (1.4% of their size, and 0.19 eV at most). VASP in our DFT code's place moved 9 solution energies by 0.01 eV on average (0.3% of their size, and 0.03 eV at most).", "doubts": ["Some of these results are doubtful; see the notes after them."], "host": {"name": "Ti₂N", "structure": "anti-rutile", "space_group": "P4_2/mnm (136)", "r²SCAN lattice constants, Å": [4.935, 4.935, 3.023], "r²SCAN bulk modulus, GPa": 217, "supercell": "96 sites, at least 11.57 Å from their images", "formation energy, eV per atom": {"r²SCAN": -1.47, "PBEsol": -1.47, "RPBE": -1.18, "optB86b-vdW": -1.45}, "r²SCAN chemical potentials, in eV from the pure elements'": {"Ti-rich": {"Ti": 0.0, "N": -4.4}, "N-rich": {"Ti": -2.2, "N": 0.0}}}, "sites": {"on the Ti site": {"solution energy, eV": {"against pure Ti": {"r²SCAN": 3.4, "PBEsol": 3.01, "RPBE": 3.05, "optB86b-vdW": 3.11}, "Ti-rich": {"r²SCAN": 3.4, "PBEsol": 3.01, "RPBE": 3.05, "optB86b-vdW": 3.11}, "N-rich": {"r²SCAN": 1.2, "PBEsol": 0.8, "RPBE": 1.27, "optB86b-vdW": 0.93}}, "agreement": "r²SCAN, PBEsol, RPBE and optB86b-vdW put its value against pure Ti from 3.01 to 3.40 eV, a spread of 11% of r²SCAN's value.", "in r²SCAN": {"guest's nearest atoms' distances, Å": {"N": [1.89, 2.41, 2.41]}, "guest's moment, μB": 0.0, "relaxation volume, Å³": -0.7, "those distances in the perfect crystal, Å": {"N": [2.07, 2.07, 2.07]}, "guest's distance from the site, Å": 0.28, "largest move of a host atom, Å": 0.15, "strain energy of the fixed cell, eV": 0.0, "atoms around the guest (x y z from it, Å)": "N -1.33 -1.34 0.00; N 1.30 1.29 -1.57; N 1.30 1.29 1.58; Ti -2.25 -0.24 -1.51; Ti -0.24 -2.25 -1.51; Ti -2.25 -0.24 1.52; Ti -0.24 -2.25 1.52; Ti 0.20 0.20 -2.98; Ti 0.20 0.20 2.99; Ti -0.26 2.61 -1.50; Ti -0.26 2.61 1.50; Ti 2.62 -0.27 -1.50; Ti 2.62 -0.27 1.50; Ti 2.21 2.20 0.00"}}, "on the N site": {"solution energy, eV": {"against pure N": {"r²SCAN": 5.51, "PBEsol": 5.59, "RPBE": 4.65, "optB86b-vdW": 5.58}, "Ti-rich": {"r²SCAN": 1.1, "PBEsol": 1.18, "RPBE": 1.1, "optB86b-vdW": 1.23}, "N-rich": {"r²SCAN": 5.51, "PBEsol": 5.59, "RPBE": 4.65, "optB86b-vdW": 5.58}}, "agreement": "r²SCAN, PBEsol, RPBE and optB86b-vdW put its value against pure N from 4.65 to 5.59 eV, a spread of 17% of r²SCAN's value.", "in r²SCAN": {"guest's nearest atoms' distances, Å": {"Ti": [2.28, 2.28, 2.31, 2.31, 2.31, 2.31]}, "guest's moment, μB": 0.0, "relaxation volume, Å³": 17.3, "those distances in the perfect crystal, Å": {"Ti": [2.07, 2.07, 2.07, 2.07, 2.07, 2.07]}, "guest's distance from the site, Å": 0.0, "largest move of a host atom, Å": 0.25, "strain energy of the fixed cell, eV": 0.17, "atoms around the guest (x y z from it, Å)": "Ti -1.61 -1.61 0.00; Ti 1.61 1.62 0.00; Ti 1.07 -1.06 1.75; Ti 1.07 -1.06 -1.75; Ti -1.07 1.07 -1.75; Ti -1.07 1.07 1.75; N 0.00 0.00 -3.12; N 0.00 0.00 3.12"}}, "added, as an interstitial": {"solution energy, eV": {"r²SCAN": 3.05, "PBEsol": 2.94, "RPBE": 2.92, "optB86b-vdW": 2.92}, "agreement": "r²SCAN, PBEsol, RPBE and optB86b-vdW put it from 2.92 to 3.05 eV, a spread of 4% of r²SCAN's value.", "in r²SCAN": {"form": "The guest is on a site of N, 0.12 Å from its centre. An atom of N (3.1 Å from the guest) lies off the sites, 1.95 Å from an atom of Ti.", "guest's nearest atoms' distances, Å": {"Ti": [2.27, 2.27, 2.29, 2.3, 2.33, 2.34]}, "guest's moment, μB": 0.0, "relaxation volume, Å³": 19.1, "atoms around the guest (x y z from it, Å)": "Ti 0.94 1.07 -1.76; Ti 1.54 -1.67 0.02; Ti 0.92 1.08 1.80; Ti -1.84 1.38 0.11; Ti -1.03 -1.21 1.71; Ti -1.11 -1.16 -1.70; N -2.61 -0.06 1.59; N -0.11 -0.06 -3.10; N -0.11 -0.07 3.14", "strain energy of the fixed cell, eV": 0.21}}}, "compared": {"Ti-rich": {"lowest of these sites": {"r²SCAN": "N site", "PBEsol": "N site", "RPBE": "N site", "optB86b-vdW": "N site"}, "each route's highest saddle over the guest on its lowest site, eV": {"as an interstitial": {"r²SCAN": 2.3, "PBEsol": 1.94, "RPBE": 2.08, "optB86b-vdW": 1.86}, "by Ti vacancies": {"r²SCAN": 7.89, "PBEsol": 7.69, "RPBE": 7.03, "optB86b-vdW": 7.48}}, "lowest of these routes": {"r²SCAN": "as an interstitial", "PBEsol": "as an interstitial", "RPBE": "as an interstitial", "optB86b-vdW": "as an interstitial"}}, "N-rich": {"lowest of these sites": {"r²SCAN": "Ti site", "PBEsol": "Ti site", "RPBE": "Ti site", "optB86b-vdW": "Ti site"}, "each route's highest saddle over the guest on its lowest site, eV": {"as an interstitial": {"r²SCAN": 2.21, "PBEsol": 2.31, "RPBE": 1.91, "optB86b-vdW": 2.16}, "by Ti vacancies": {"r²SCAN": 3.39, "PBEsol": 3.65, "RPBE": 3.31, "optB86b-vdW": 3.43}}, "lowest of these routes": {"r²SCAN": "as an interstitial", "PBEsol": "as an interstitial", "RPBE": "as an interstitial", "optB86b-vdW": "as an interstitial"}}}, "notes_on_the_results": {"doubts": ["With the quicker settings r²SCAN also found a structure 0.14 eV under the lowest interstitial, in which the defect has come apart or disordered the host. It isn't counted.", "The route as an interstitial has doubts, which its own record lists."]}, "run_times": ["r²SCAN relaxation of the perfect supercell, in our DFT code (96 atoms): 59 s on 16 vCPUs (AMD EPYC).", "r²SCAN single points at the full cutoff, on the fine mesh with a search for lower electronic states, and on the coarse mesh, in our DFT code, 8 runs (96 to 97 atoms): 680 to 2,151 s each on 16 vCPUs (AMD EPYC, Intel Xeon).", "single points in PBEsol, RPBE, optB86b-vdW, in our DFT code, 4 runs (96 to 97 atoms): 85 to 773 s each on 8 vCPUs (AMD EPYC).", "relaxations of a reference crystal or molecule in each functional, in our DFT code, 8 runs (2 to 8 atoms): 6 to 43 s each on 8 vCPUs (AMD EPYC).", "a search for single sites' forms with the learned potential PET-MAD-S 1.6, which only proposes structures, 2 runs (96 atoms): 63 to 102 s each on 4 vCPUs (AMD EPYC).", "r²SCAN relaxations of one site, in our DFT code, 2 runs (96 atoms): 78 to 89 s each on 8 vCPUs (AMD EPYC).", "a search for forms and paths with the learned potential PET-MAD-S 1.6, which only proposes structures (97 atoms): 777 s on 8 vCPUs (AMD EPYC).", "a stretch of the search for the lowest path, which is many r²SCAN relaxations and elastic bands, in our DFT code, 2 runs (97 atoms): 2,444 to 2,870 s each on 16 vCPUs (AMD EPYC).", "single points in HSE06, in our DFT code (97 atoms): 37 s on one H200."]}